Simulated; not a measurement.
{"formula": "Ba3Sr4O7", "space_group": "Immm", "property": "vacancy", "of": {"defect": "Sr vacancy", "site": ["Sr", "4i", 0, 0, 0.4282], "charge": 0}, "method": {"name": "r²SCAN supercell, relaxed in a fixed cell", "program": "dft", "known_error": "In 25 pure metals the vacancy's energy was 0.3 eV from the measured one on average and up to 1.1 eV off, and five vacancies other than O's in compounds with a gap were 0.2 to 1.1 eV too low; no alloy or metallic compound was checked, and of magnetic compounds only two oxides, whose O vacancies were 0.3 and 0.9 eV too high."}, "notes": ["It is in a supercell of 84 atoms that repeats every 11.3 Å.", "In the compound the chemical potential of Sr is at most its element's, and wherever it is lower, the vacancy costs less by as much.", "Only the neutral defect was calculated, though in a crystal with a gap a charged one may cost less.", "An element's sites are numbered in the order in which the structure lists them.", "The remaining notes are on the crystal's structure and ground state.", "The gap in r²SCAN is typically 20 to 30% too narrow, by our tests."], "caution": "Some of these results are doubtful; see the notes after them.", "structure": {"cell": {"a": 3.763, "b": 5.336, "c": 26.466}, "sites": [["Ba", "2a", 0, 0, 0], ["Ba", "4i", 0, 0, 0.1451], ["Sr", "4i", 0, 0, 0.2852], ["Sr", "4i", 0, 0, 0.4282], ["O", "2d", 0.5, 0, 0.5], ["O", "4j", 0.5, 0, 0.0735], ["O", "4j", 0.5, 0, 0.2221], ["O", "4j", 0.5, 0, 0.3597]], "relaxed_in": "r²SCAN", "starting_structure": "a calculated one from the Materials Project"}, "values": {"formation_energy_with_its_atom_put_in_its_element_eV": 6.55, "the_same_with_no_atom_moved_eV": 9.22, "element_as": "fcc Sr (space group Fm-3m, ferromagnetic in r²SCAN, unlike the real metal; the moments lower that metal by about 8 meV per Sr atom)", "change_of_net_moment_muB": null}, "ground_state": {"method": "r²SCAN", "program": "dft", "energy_above_hull_meV_per_atom": 36, "magnetic_order": "none"}, "notes_on_the_results": {"notes": ["Of the sites that DFT relaxed, the cheapest is Sr2.", "Relaxing moves the nearest atoms: 6 O by 0.33 Å outwards on average.", "It has no moment. A state with 1.8 μB lies 0.09 eV lower in this cell. It was set aside, since it lies higher once each has its estimated correction for band filling. That estimate is rough for such a vacancy, so its moment is unsure. The crystal's gap in r²SCAN is 2.88 eV, and the vacancy leaves 2.0 holes in the valence band or near it. Electrons or holes crowd the band of so small a cell, and an estimate of that, 0.40 eV, has been taken off the energy. Even so, the vacancy's energy can lie 0.5 eV from a lone one's.", "Many real oxides, nitrides and halides trap a hole on one or two anions beside a cation's vacancy, and a functional without exact exchange tends to spread it. So such a vacancy's empty levels may lie much deeper in the gap, and nothing here shows that it is a shallow acceptor.", "A learned potential (PET-OMat) gave DFT its first guesses, and found no other low minimum by pushing the atoms around this vacancy. From the undistorted crystal, DFT reached the same energy. Eight further starting structures for DFT had a new bond between two of the vacancy's anions. Those gave no clearly lower form. Also relaxed: Sr1 from its first guess, 0.45 eV higher (its largest move is O's 0.32 Å); Sr2 from a starting structure with bonded anions, 0.83 eV higher (its largest move is O's 3.05 Å and its shortest new contact is O–O at 1.47 Å); Sr2 from a starting structure with bonded anions, 0.90 eV higher (its largest move is O's 2.95 Å and its shortest new contact is O–O at 1.47 Å); Sr2 from a starting structure with bonded anions, 0.94 eV higher; Sr1 from a starting structure with bonded anions, 1.20 eV higher; Sr1 from a starting structure with bonded anions, 1.37 eV higher; Sr1 from a starting structure with bonded anions, 1.51 eV higher."]}, "run_times": {"this_property": ["The learned potential PET-OMat, relaxations of a supercell with a vacancy (83 atoms, 2 defect positions): 48 s on 16 vCPUs (AMD EPYC).", "r²SCAN relaxation in a fixed cell, 17 runs (4 k-points): from 29 s (83 atoms, 4 steps) to 93 s (83 atoms, spin-polarised, 6 steps) on 16 vCPUs (AMD EPYC), summing to 16 min.", "r²SCAN single point, 27 runs (83 atoms): from 22 s (4 k-points) to 61 s (12 k-points) on 16 vCPUs (AMD EPYC), summing to 18 min.", "r²SCAN single point, 2 runs (14 atoms): 9 s (24 k-points) and 26 s (72 k-points) on 4 vCPUs (AMD EPYC).", "Together these used 9.5 vCPU-hours.", "Its runs, timed or not, include those on the perfect crystal, but not any shared ones behind its element's energy."]}}